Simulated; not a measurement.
{"step": "SiH3Cl* → SiH2Cl* + H*", "covered_by": "CO*, 4 in the cell, or 3.4 a nm²", "face": "CoSi(100)", "about": "Part of a network of reactions for the thermal atomic layer deposition of CoSi on itself. The slab was cut from the crystal at rev-vdW-DF2's lattice (a = 4.419 Å), and is 7.5 Å thick, with its lowest 50% of atoms held and Co and Si outermost. In rev-vdW-DF2 it had the lowest surface energy, by only 1 to 3%, of 29 endings of 6 low-index faces that aren't polar, each in its smallest cell, at chemical potentials midway between those of the film's equilibria with its two neighbouring solids. In rev-vdW-DF2's tests of this slab with Cl, CO and an adatom, a finer k-mesh than the energies' moved an energy of adsorption by up to 0.008 eV (0.5%), a wider cell (where the site was the same) by 0.005 eV (0.3%), and more held layers by 0.01 eV (0.7%), where the percentages are of those energies' mean size. The clean slab has no moment in rev-vdW-DF2, but r²SCAN+rVV10 has a magnetic state that is 20 meV an atom lower, which isn't used.", "method": "Plane-wave PAW DFT in our DFT code. rev-vdW-DF2 made the structures and vibrations, from starts that learned potentials proposed, and r²SCAN+rVV10, optB88-vdW and RPBE are single points on those structures. optB88-vdW is close kin to rev-vdW-DF2, so their agreement shows little. RPBE has no dispersion, so it binds large fragments too weakly, to the slab and to each other. A star marks what is adsorbed. Energies are electronic, with no zero-point energy unless they say so. PET-MAD ran with D3 dispersion. The slab is Co48Si48, with its lowest 48 atoms held, in a cell of 1.17 nm² by 25 Å, with a dipole correction. Its k-mesh is 2×2 shifted for structures and 3×3 for energies, which are extrapolated from a Gaussian smearing of 0.2 eV. Each energy had a search for lower electronic states. rev-vdW-DF2's also tested for a magnet, and the other methods have spin only where it found one. In a bond or a structure the slab's atoms are marked (s) and the layer's (l), and z is from the slab's highest atom under the layer alone. Atoms count as bonded within 1.22 times the sum of their covalent radii plus 0.1 Å, and hollows of different stacking aren't told apart. Wavenumbers are with the slab held still, so by the reduced mass the stretch of a bond to one of its atoms is too low, by up to about half where that atom is much the lighter. The layer is held still too, so the stretch of a heavy atom's bond to one of its light atoms can be several times too low. The layer's copies are spectators, and whatever the equation names is added to them. Every structure has that same count, which stay whole on the slab but are arranged anew, and its energy is taken against the layer alone, as its own search arranged it, which needn't be the lowest way. What is added can squeeze the spectators into the rest of a small cell, which can cost more than on a wide face at this coverage. Only a metal atom that is added, bare or in a complex, may bond to spectators, and not if one of its ligands is their like. Any other bond to one counts as another species, and so as another step. Whether such a layer would form, or last at a process's temperature, isn't tested here. Each reactant and product is at its lowest found, in a cell of its own with the whole layer. But SiH3Cl* was sought by landing the free molecule, so a lower form may lie behind a barrier. A path may pass through such a form, and the values still count from the given one.", "the_layer_alone_in_rev-vdW-DF2": {"copies_by_their_bonds": {"C to 1 Co": 4}}, "search": "The learned potential PET-MAD began 18 scans and 40 guesses with the bonds half made, tried tops in 96 further arrangements of the spectators, and refined the lowest. DFT tried 2 of its lowest paths, and a lower one may exist. Moves between sites, of the spectators too, are taken to be faster than the step.", "known_errors": ["Against 15 barriers of small molecules on Ru, Rh, Ir and NiAl, derived from measurements (three are those of functionals that match molecular beams, one of them RPBE), the mean absolute error was 0.41 eV (46% of the mean size) in rev-vdW-DF2, 0.50 (55%) in r²SCAN+rVV10, 0.35 (39%) in optB88-vdW and 0.16 (18%) in RPBE. On average rev-vdW-DF2 put the 7 from the gas 0.56 eV (77%) too low, the 5 splittings on the surface 0.29 eV (31%) too low and the 3 recombinations 0.28 eV (22%) too high. In rev-vdW-DF2, 29 differences between them of over 0.2 eV (0.87 on average) were 58% off, and 86% had the right sign. So rev-vdW-DF2 missed our pass mark (0.2 eV and 25%, with differences under 50% off and 85% right in sign). RPBE met it. Trends between faces are barely tested. No measured case had a halogen, a precursor or a large ligand, or was on Mo or a silicide.", "That check is of clean faces. Among spectators only two values were checked, water's binding among O on Ru and CO's barrier to burning among O on Rh (with 0.44 of a layer, against the measured 0.5), and the mean absolute error was 0.18 eV (20% of the mean size) in rev-vdW-DF2, 0.33 (37%) in r²SCAN+rVV10, 0.18 (21%) in optB88-vdW and 0.27 (30%) in RPBE. These are too few for a pass.", "A lower arrangement may exist. A fragment that is no step's reactant has seldom had such a start.", "Of 161 random states and tops on covered faces, a search twice as long from another seed found one lower by over 0.1 eV for 29 (18%), by 1.12 eV at most, and only a higher one for 25. It found one for 1 of the 2 that had none.", "In 14 random cases with no spin in the narrower cells, VASP's r²SCAN+rVV10 gave the saddles' heights over their two ends within 0.008 eV of this program's on average (1.0% of their mean size), and 0.04 eV at worst."], "outcome": "The top is a saddle that was converged on DFT's forces, with a negative curvature along its mode. DFT relaxations from its two sides gave the structures before and after it. Those could stop at 0.05 eV/Å, so either may be a shelf and no true minimum.", "top_above_the_reactants_eV": {"covered": {"rev-vdW-DF2": 0.33, "r²SCAN+rVV10": 0.36, "optB88-vdW": 0.36, "RPBE": 0.35, "range": "0.03 eV, 9% of their mean size (0.03 eV without RPBE)"}}, "top_above_the_free_molecule_eV": {"covered": {"rev-vdW-DF2": -1.35, "r²SCAN+rVV10": -1.53, "optB88-vdW": -1.26, "RPBE": -0.44, "range": "1.09 eV, 95% of their mean size (0.27 eV without RPBE)", "signs": "agree"}, "clean": {"rev-vdW-DF2": -1.22, "r²SCAN+rVV10": -1.4, "optB88-vdW": -1.12, "RPBE": -0.39}}, "top_above_the_products_eV": {"covered": {"rev-vdW-DF2": 0.45, "r²SCAN+rVV10": 0.59, "optB88-vdW": 0.34, "RPBE": 0.37, "range": "0.25 eV, 57% of their mean size (0.25 eV without RPBE)"}, "clean": {"rev-vdW-DF2": 0.52, "r²SCAN+rVV10": 0.63, "optB88-vdW": 0.41, "RPBE": 0.43}}, "reaction_energy_eV": {"covered": {"rev-vdW-DF2": -0.12, "r²SCAN+rVV10": -0.23, "optB88-vdW": 0.02, "RPBE": -0.02, "range": "0.25 eV, of values near zero (0.25 eV without RPBE)", "signs": "too near zero to tell"}}, "rise_of_the_top_from_the_clean_face_eV": {"rev-vdW-DF2": -0.13, "r²SCAN+rVV10": -0.13, "optB88-vdW": -0.14, "RPBE": -0.05, "range": "0.09 eV, 80% of their mean size (0.01 eV without RPBE)", "signs": "agree"}, "entrance": "PET-MAD pressed the molecule through the layer onto the slab and lifted it off in several ways, and DFT relaxed only the highest point of the lowest one or two, with the height of its centre held and springs that keep its bonds from stretching far, which can raise it. A point whose layer then moved by over 0.8 Å is passed over, so the easiest way in may be lower. It lay 3.8 Å from the slab, and at -0.27 eV against the free molecule in rev-vdW-DF2. So no clear barrier over the gas was seen, but the potential may hide one further in. The layer moved by up to 0.3 Å in that relaxation, so a point further in may lie higher.", "rates": {"about": "By transition-state theory, at kT/h over the highest in free energy of the top and the two sides, with no tunnelling, diffusion or count of equivalent paths. Where two fragments meet, a constant is per site, and is to be multiplied by both coverages. The adsorbate's atoms vibrate harmonically on a rigid slab, with imaginary modes and those under 50 cm⁻¹ raised to that, which understates the entropy of what is loosely bound. They leave out the layer's own vibrations and the entropy of its arrangements.", "°C": [200, 300, 400], "forward": {"rev-vdW-DF2_zero_point_change_to_the_top_eV": -0.08, "rev-vdW-DF2_prefactor_over_the_top_at_300_°C_per_s": "1.4e+13", "log10_rate_constant_per_s": {"rev-vdW-DF2": [10.4, 10.9, 11.3], "r²SCAN+rVV10": [10.1, 10.7, 11.1], "optB88-vdW": [10.0, 10.6, 11.1], "RPBE": [10.2, 10.7, 11.2], "range": [0.4, 0.3, 0.2], "range_without_RPBE": [0.4, 0.3, 0.2]}}, "backward": {"rev-vdW-DF2_zero_point_change_to_the_top_eV": -0.02, "rev-vdW-DF2_prefactor_over_the_top_at_300_°C_per_s": "2.7e+13", "log10_rate_constant_per_s": {"rev-vdW-DF2": [8.8, 9.7, 10.3], "r²SCAN+rVV10": [7.3, 8.5, 9.2], "optB88-vdW": [10.0, 10.6, 11.1], "RPBE": [9.6, 10.4, 10.9], "range": [2.7, 2.1, 1.9], "range_without_RPBE": [2.7, 2.1, 1.9]}}, "from_the_gas": {"about": "Of an ideal gas that is trapped at every collision, and then either leaves or takes this step, on 15 sites a nm². It assumes a free way to where the path begins, which may be a ready hole in the layer, so the real chance may be orders of magnitude lower.", "collisions_per_site_and_s_at_10_Pa": [9900.0, 9000.0, 8300.0], "log10_chance_per_collision_if_the_way_in_is_free": {"rev-vdW-DF2": [0.0, 0.0, 0.0], "r²SCAN+rVV10": [0.0, 0.0, 0.0], "optB88-vdW": [0.0, 0.0, 0.0], "RPBE": [0.0, -0.1, -0.2], "range": [0.0, 0.1, 0.2], "range_without_RPBE": [0.0, 0.0, 0.0]}}}, "in_rev-vdW-DF2": {"apart": {"SiH3Cl*": "Si to 1 Co; H to 1 Co; Cl to 1 Co", "H*": "H to 1 Co and 1 Si", "SiH2Cl*": "Si to 2 Co and 3 Si; H to 1 Co; Cl to 1 Co"}, "along_the_path": {"before": {"eV_against_the_top_on_the_structures_mesh": -0.33, "parting_Si1–H3_Å": 1.87, "bonded": "Si to 1 Co; H to 1 Co; Cl to 1 Co"}, "top": {"eV_against_the_top_on_the_structures_mesh": 0.0, "parting_Si1–H3_Å": 2.67, "bonded": "Si to 1 Co; H to 1 Co; Cl to 1 Co"}, "after": {"eV_against_the_top_on_the_structures_mesh": -0.01, "parting_Si1–H3_Å": 2.82, "bonded": "Si to 1 Co; H to 2 Co; Cl to 1 Co"}}, "at_the_top": {"bonds_to_the_slab_Å": {"Si1–Co(s)": [2.26], "H3–Co(s)": [1.58], "Cl5–Co(s)": [2.39]}, "own_bonds_Å": {"Si1–H2": 1.5, "Si1–H4": 1.5, "Si1–Cl5": 2.27}, "bader_charge_e": -0.26, "bader_charges_e": {"Si1": 1.87, "H2": -0.63, "H3": -0.22, "H4": -0.63, "Cl5": -0.66}, "work_function_eV": {"the_layer_alone": 5.53, "with_it": 5.55}, "wavenumbers_cm-1": "398i 70 78 117 181 287 316 439 467 628 735 934 1567 2095 2110", "to_the_nearest_spectators_Å": ["H4–O(l) 3.33", "H2–C(l) 3.59", "H3–C(l) 3.76"], "structure_Å": "Si1 0.00 0.00 2.05; H2 -0.73 0.99 2.92; H3 2.11 0.85 0.65; H4 0.97 -0.69 2.96; Cl5 -1.62 -1.59 2.11; Co(s) 0.69 0.62 -0.01; Co(s) -2.39 -2.34 -0.02; O(l) 3.98 -2.12 2.90; C(l) -2.27 4.01 1.75; C(l) 3.92 3.96 1.75"}}, "doubts": ["Some of these results are doubtful; see the notes after them."], "notes_on_the_results": {"doubts": ["On PET-MAD 6 of 56 starts of SiH3Cl* broke up, so it may split where it reaches the slab, as most of those starts put it in a ready hole in the layer. Its state is only the lowest that stayed whole."]}, "run_times": ["a search for a fragment's layers with the learned potential PET-MAD (132 atoms): 5,881 s on 16 vCPUs (AMD EPYC).", "anneals by molecular dynamics, and relaxations with a learned potential, and not DFT (104 atoms): 109 s on one shared H100.", "relaxations with a learned potential, and not DFT (104 atoms): 1 s on one shared H100.", "rev-vdW-DF2 relaxation of a slab in our DFT code, 4 runs (104 atoms): 105 to 282 s each on 16 vCPUs (AMD EPYC).", "rev-vdW-DF2 single point on a slab in our DFT code, with a search for lower electronic states, 3 runs (104 to 109 atoms): 33 to 728 s each on 16 vCPUs (AMD EPYC).", "a search for a fragment's poses with the learned potential PET-MAD (101 atoms): 485 s on 16 vCPUs (AMD EPYC).", "a search for a step's saddles with the learned potential PET-MAD, 2 runs (101 to 109 atoms): 1,684 to 2,579 s each on 16 vCPUs (AMD EPYC).", "a search for a fragment's poses among spectators with the learned potential PET-MAD (109 atoms): 1,066 s on 16 vCPUs (AMD EPYC).", "rev-vdW-DF2 search for a saddle and its ends in our DFT code, with the learned potential PET-MAD choosing the steps (109 atoms): 860 s on 16 vCPUs (Intel Xeon).", "r²SCAN+rVV10 single point on a slab in our DFT code, with a search for lower electronic states, 2 runs (104 to 109 atoms): 232 to 240 s each on 16 vCPUs (AMD EPYC, Intel Xeon).", "optB88-vdW single point on a slab in our DFT code, with a search for lower electronic states, 2 runs (104 to 109 atoms): 66 to 113 s each on 16 vCPUs (AMD EPYC).", "RPBE single point on a slab in our DFT code, with a search for lower electronic states, 2 runs (104 to 109 atoms): 71 to 91 s each on 16 vCPUs (AMD EPYC).", "rev-vdW-DF2 force constants of an adsorbate by finite differences in our DFT code (109 atoms): 777 s on 16 vCPUs (Intel Xeon)."]}